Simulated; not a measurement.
{"formula": "ScMg5Ag4", "space_group": "P4/mmm", "property": "electric field gradients and quadrupole couplings", "method": {"name": "r²SCAN", "program": "dft", "known_error": "In our tests on 74 crystals, none a known magnet or with a U, 83 quadrupole couplings lay typically 10% from the measured ones, but small ones can be far off, and in four salts with nearly degenerate d orbitals Fe's Mössbauer splittings were mostly 1.6 to 3 times too large."}, "notes": ["The gradients are for atoms at rest. Vzz is the tensor's principal value of largest size. A coupling is the size of eQVzz/h, for the isotope's tabulated quadrupole moment Q (Stone, IAEA, INDC(NDS)-0833, 2021). A site's number counts its element's sites in the structure's order.", "The gradients are those of the magnetic state, whose order, uneven filling of the orbitals or slight distortion can give a site a gradient or an asymmetry that the structure's symmetry forbids. Where it makes a site's atoms differ, the largest is given. An NQR line leaves out the hyperfine field of that order, which would split it."], "caution": "Some of these results are doubtful; see the notes after them.", "structure": {"cell": {"a": 3.271, "c": 17.896}, "sites": [["Sc", "1a", 0, 0, 0], ["Mg", "1d", 0.5, 0.5, 0.5], ["Mg", "2h", 0.5, 0.5, 0.1256], ["Mg", "2h", 0.5, 0.5, 0.3126], ["Ag", "2g", 0, 0, 0.2189], ["Ag", "2g", 0, 0, 0.4064]], "relaxed_in": "r²SCAN", "starting_structure": "a calculated one from the Alexandria database"}, "values": {"sites": {"Sc": {"Vzz_1e21_V_per_m2": 1.23, "asymmetry": 0.0, "Vzz_axis": "along c", "isotope": "45Sc", "quadrupole_coupling_size_MHz": 6.52, "highest_NQR_line_MHz": 1.4}, "Mg1": {"Vzz_1e21_V_per_m2": 0.05, "asymmetry": 0.0, "isotope": "25Mg", "quadrupole_coupling_size_MHz": 0.252, "highest_NQR_line_MHz": 0.075}, "Mg2": {"Vzz_1e21_V_per_m2": -0.46, "asymmetry": 0.0, "isotope": "25Mg", "quadrupole_coupling_size_MHz": 2.22, "highest_NQR_line_MHz": 0.666}, "Mg3": {"Vzz_1e21_V_per_m2": 0.03}, "Ag1": {"Vzz_1e21_V_per_m2": 0.39, "asymmetry": 0.0}, "Ag2": {"Vzz_1e21_V_per_m2": 0.42, "asymmetry": 0.0}}}, "ground_state": {"method": "r²SCAN", "program": "dft", "energy_above_hull_meV_per_atom": 35, "magnetic_order": "ferromagnetic"}, "notes_on_the_results": {"notes": ["At Mg1, Mg2, Mg3, Ag1 and Ag2, a coarser mesh of k-points may change the gradient by up to a quarter, or by 0.04 × 10²¹ V/m² where it is small.", "At Mg3 the asymmetry comes out as 0.00, and 25Mg's coupling and highest NQR line as 0.127 and 0.038 MHz. Only Vzz is given as a value, and it shows only that the gradient is near zero, since in a metal so small a one may be mostly the k-mesh's noise.", "The remaining notes are on the crystal's structure and ground state.", "DFT often gives a metal weak moments that the real one lacks, so this one's may not be real."]}, "run_times": {"this_property": ["r²SCAN single point with electric field gradients, 2 runs (10 atoms, spin-polarised): 30 s (2,028 k-points) and 42 s (968 k-points) on 16 vCPUs (AMD EPYC)."]}}